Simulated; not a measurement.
{"formula": "K3Pb2NpSe6", "space_group": "C2/m", "property": "orbital make-up of the electronic states", "method": {"name": "r²SCAN+rVV10, with Löwdin's projections of the states", "program": "our DFT code", "known_error": "In our tests on 61 crystals, our DFT code and VASP agreed within 0.05 eV on a centre and 1 point on a share nine times in ten, but another choice of orbitals often changes a share by 10 to 60% of itself, and typically moves a centre by 0.1 eV, or by 0.3 for an early metal's d and 0.7 for a metal's p."}, "notes": ["Our DFT code projects the states on free atoms' orbitals, made orthogonal by Löwdin's method, and our own script averages over energy, so counts and shares are approximate.", "A shell's centre is the mean energy of the middle 80% of its filled states, over all its element's atoms, and its marks are the means around their 10% and 90% points. Its count includes its share of the bonds, so a formally empty shell has one too.", "Energies are from the Fermi level, and states are counted down to −12 eV, or −17 for K 3p, Pb 6s, Pb 6p, Np 6d and Se 4p. A shell may have gaps between its marks, so its centre is a mean and needn't be a level. Weight in a distant band can pull a mark far out, and the centre too.", "In reality the 5f states of Np are much changed by spin–orbit coupling and by correlation, which are left out, so their figures are only a rough guide.", "Densities of states are of both spins, and are converged to about 5%, except beside narrow peaks and in dips. Those at the Fermi level are averaged over about 0.1 eV, so beside a steep edge they take in its tail.", "The empty d shell of K isn't projected on, though those of Ca, Sr and Ba are. So the other atoms' figures take in part of that weight, and can read up to about a fifth higher than they would beside one of those three.", "The rest of the states lies in shells that aren't named, such as most elements' outer s, or in no orbital, as between the atoms. Most metals' empty p shells aren't projected on, so their neighbours' counts and shares take in part of that weight.", "The d shell of Np is wide enough to take in part of the neighbours' states, so its weight in the filled states and at the Fermi level can be too high.", "These states are calculated without spin–orbit coupling, which would split Pb 6p and Se 4p.", "The remaining notes are on the crystal's structure and ground state.", "A partly filled 5f shell has several states in r²SCAN, and a calculation can end in one that is up to 0.1 eV per atom above the lowest, with another gap and another ranking of the magnetic orders.", "The ground state's moments on neptunium are the spins alone, without the orbital moments that spin–orbit coupling brings. The real moments on neptunium, and their order, may be quite different, or they may vanish.", "r²SCAN+rVV10 can give a metal moments that are too large, or that the real one lacks, and can choose the wrong order."], "values": {"filled_shells": {"K 3p": {"electrons_per_atom": 6.0, "centre_eV": -13.46, "lower_mark_eV": -13.6, "upper_mark_eV": -13.2}, "Pb 6s": {"electrons_per_atom": 1.9, "centre_eV": -6.84, "lower_mark_eV": -9.1, "upper_mark_eV": -0.8}, "Pb 6p": {"electrons_per_atom": 1.6, "centre_eV": null, "lower_mark_eV": null, "upper_mark_eV": -1.6}, "Np 6d": {"electrons_per_atom": 2.4, "centre_eV": null, "lower_mark_eV": null, "upper_mark_eV": -0.8}, "Np 5f": {"electrons_per_atom": 3.9, "centre_eV": -0.85, "lower_mark_eV": -1.7, "upper_mark_eV": -0.3}, "Se 4p": {"electrons_per_atom": 4.7, "centre_eV": -1.71, "lower_mark_eV": -3.3, "upper_mark_eV": -0.7}}, "states_at_the_fermi_level_per_eV_per_atom": 0.31, "mean_states_per_eV_per_atom_in_ranges_from_the_fermi_level": {"−1.5 to 0 eV": 1.04, "−0.3 to 0 eV": 0.36, "0 to 0.3 eV": 0.26, "0 to 1.5 eV": 0.24}, "shares_at_the_fermi_level_percent": {"Se 4p": 61, "Np 5f": 21, "Pb 6s": 13, "Np 6d": 2, "Pb 6p": 1, "the rest": 2}, "states_at_the_fermi_level_per_eV_per_atom_of_its_element": {"Pb 6s": 0.24, "Pb 6p": 0.024, "Np 6d": 0.075, "Np 5f": 0.76, "Se 4p": 0.37}}, "structure": {"cell": {"a": 7.483, "b": 12.908, "c": 7.904, "beta": 108.3}, "sites": [["K", "2a", 0, 0, 0], ["K", "4g", 0, 0.3254, 0], ["Pb", "4h", 0, 0.1654, 0.5], ["Np", "2d", 0, 0.5, 0.5], ["Se", "4i", 0.2612, 0, 0.7142], ["Se", "8j", 0.2262, 0.3437, 0.7114]], "relaxed_in": "r²SCAN+rVV10", "starting_structure": "a calculated one from the Alexandria database"}, "ground_state": {"method": "r²SCAN+rVV10", "program": "our DFT code", "energy_above_hull_meV_per_atom": 9, "magnetic_order": "antiferromagnetic"}, "notes_on_the_results": {"notes": ["Part of Pb 6p lies far down, among the s bands, which pull its lower mark down to −11.8 eV, and can pull its centre too, which comes out at −3.50 eV, so neither is given as a value.", "Part of Np 6d lies far down, among the s bands, which pull its lower mark down to −12.0 eV, and can pull its centre too, which comes out at −3.66 eV, so neither is given as a value.", "Within 1.5 eV of the Fermi level the density of states, per eV and atom and averaged over about 0.1 eV, is highest (1.95) at −1.05 eV. It stays above half of that from −1.48 to −0.73 eV. Unaveraged, it is under 0.002, as in a gap or a very light band, from about +0.34 to +1.14 eV.", "The remaining notes are on the crystal's structure and ground state.", "The ground state's Fermi level lies about 0.3 eV below a gap of about 0.8 eV, with 2 holes between them for every 24 atoms. r²SCAN puts the filled 5f levels of neptunium too high and the empty ones too low, which can close a gap."]}, "run_times": {"this_property": ["Our DFT code, r²SCAN+rVV10 single point with density of states (24 atoms, 75 k-points, 450-point k-mesh for the density of states, spin-polarised): 4.2 min on 16 vCPUs (Intel Xeon)."]}}